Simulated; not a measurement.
{"formula": "Ca2Zn4AlSi3", "space_group": "P-4m2", "property": "orbital make-up of the electronic states", "method": {"name": "r²SCAN, with Löwdin's projections of the states", "program": "our DFT code", "known_error": "In our tests on 61 crystals, our DFT code and VASP agreed within 0.05 eV on a centre and 1 point on a share nine times in ten, but another choice of orbitals often changes a share by 10 to 60% of itself, and typically moves a centre by 0.1 eV, or by 0.3 for an early metal's d and 0.7 for a metal's p."}, "notes": ["Our DFT code projects the states on free atoms' orbitals, made orthogonal by Löwdin's method, and our own script averages over energy, so counts and shares are approximate.", "A shell's centre is the mean energy of the middle 80% of its filled states, over all its element's atoms, and its marks are the means around their 10% and 90% points. Its count includes its share of the bonds, so a formally empty shell has one too.", "In our tests against measurement (in arXiv:1505.05245 and arXiv:2007.11150), r²SCAN put the d states of Zn and Cd 1.6 to 3.2 eV too high.", "Energies are from the Fermi level, and states are counted down to −17 eV. A shell may have gaps between its marks, so its centre is a mean and needn't be a level. Weight in a distant band can pull a mark far out, and the centre too.", "Densities of states are of both spins, and are converged to about 5%, except beside narrow peaks and in dips. Those at the Fermi level are averaged over about 0.1 eV, so beside a steep edge they take in its tail.", "The rest of the states lies in shells that aren't named, such as most elements' outer s, or in no orbital, as between the atoms. Most metals' empty p shells aren't projected on, so their neighbours' counts and shares take in part of that weight.", "The empty d shell of Ca is projected on for the shares, and not for the counts.", "The d shell of Ca is wide enough to take in part of the neighbours' states, so its weight at the Fermi level can be too high."], "structure": {"cell": {"a": 4.106, "c": 10.67}, "sites": [["Ca", "2g", 0, 0.5, 0.2426], ["Zn", "1a", 0, 0, 0], ["Zn", "1b", 0.5, 0.5, 0], ["Zn", "2g", 0, 0.5, 0.6414], ["Al", "1c", 0.5, 0.5, 0.5], ["Si", "1d", 0, 0, 0.5], ["Si", "2g", 0, 0.5, 0.8647]], "relaxed_in": "r²SCAN", "starting_structure": "a calculated one from the Alexandria database"}, "values": {"filled_shells": {"Zn 3d": {"electrons_per_atom": 9.9, "centre_eV": -8.08, "lower_mark_eV": -8.4, "upper_mark_eV": -7.7}, "Al 3p": {"electrons_per_atom": 2.8, "centre_eV": -3.74, "lower_mark_eV": -9.2, "upper_mark_eV": -0.9}, "Si 3p": {"electrons_per_atom": 4.0, "centre_eV": -3.29, "lower_mark_eV": -7.0, "upper_mark_eV": -1.1}}, "states_at_the_fermi_level_per_eV_per_atom": 0.19, "mean_states_per_eV_per_atom_in_ranges_from_the_fermi_level": {"−1.5 to 0 eV": 0.25, "−0.3 to 0 eV": 0.16, "0 to 0.3 eV": 0.19, "0 to 1.5 eV": 0.28}, "shares_at_the_fermi_level_percent": {"Si 3p": 39, "Ca 3d": 19, "Al 3p": 12, "Zn 3d": 2, "the rest": 27}, "states_at_the_fermi_level_per_eV_per_atom_of_its_element": {"Ca 3d": 0.19, "Zn 3d": 0.012, "Al 3p": 0.24, "Si 3p": 0.25}}, "ground_state": {"method": "r²SCAN", "program": "our DFT code", "energy_above_hull_meV_per_atom": 21, "magnetic_order": "none"}, "notes_on_the_results": {"notes": ["Within 1.5 eV of the Fermi level the density of states, per eV and atom and averaged over about 0.1 eV, is highest (0.52) at +1.10 eV. Within 1.5 eV of the Fermi level it is lowest (0.10) at +0.60 eV."]}, "run_times": {"this_property": ["Our DFT code, r²SCAN single point with density of states, 2 runs (10 atoms, 324 k-points, 1,536-point k-mesh for the density of states): 23 s each on 16 vCPUs (AMD EPYC).", "Of these, the runs added for the analysis of the shells (methods run: r²SCAN) used 6.1 vCPU-minutes.", "Of these, the runs added for the analysis of the Fermi level (methods run: r²SCAN) used 6.1 vCPU-minutes.", "A calculation may also rest on runs that weren't added for it."]}}